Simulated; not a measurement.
{"formula": "C22H30N4O2", "space_group": "P-1", "property": "effective masses", "method": {"name": "r²SCAN+rVV10 without spin–orbit coupling or phonons, as the bare bands' conductivity masses, averaged over each edge's carriers at 300 K", "program": "The DFT code and BoltzTraP2 26.3.1"}, "notes": ["A carrier's mass is the harmonic mean over directions.", "The distance to the next band is the least at one k-point, among the states within 0.1 eV of the edge.", "Values are capped at 50 mₑ. A heavier mass is only rough, and the interpolation's noise can make it far too light.", "Coordinates of k are in the reciprocal axes of the conventional cell."], "caution": "Some of these results are doubtful; see the notes after them.", "structure": {"cell": {"a": 6.759, "b": 8.156, "c": 9.533, "alpha": 78.25, "beta": 68.61, "gamma": 82.96}, "sites": [["C", "2i", 0.0428, 0.1656, 0.0687], ["C", "2i", 0.0478, 0.4094, 0.1824], ["C", "2i", 0.0508, 0.456, 0.7478], ["C", "2i", 0.0623, 0.6931, 0.8632], ["C", "2i", 0.2116, 0.2004, 0.4773], ["C", "2i", 0.2522, 0.1588, 0.6276], ["C", "2i", 0.2708, 0.4148, 0.72], ["C", "2i", 0.2808, 0.6488, 0.8391], ["C", "2i", 0.3511, 0.864, 0.2532], ["C", "2i", 0.3819, 0.5139, 0.7686], ["C", "2i", 0.4016, 0.7556, 0.3877], ["H", "2i", 0.0407, 0.6181, 0.2861], ["H", "2i", 0.1036, 0.1439, 0.7246], ["H", "2i", 0.1192, 0.1045, 0.4683], ["H", "2i", 0.122, 0.3205, 0.4682], ["H", "2i", 0.2114, 0.1381, 0.0521], ["H", "2i", 0.216, 0.379, 0.1615], ["H", "2i", 0.1817, 0.8998, 0.2859], ["H", "2i", 0.2937, 0.8306, 0.9308], ["H", "2i", 0.3425, 0.0384, 0.6353], ["H", "2i", 0.3599, 0.2079, 0.3793], ["H", "2i", 0.3183, 0.639, 0.4267], ["H", "2i", 0.3466, 0.8203, 0.4862], ["H", "2i", 0.396, 0.7975, 0.1567], ["H", "2i", 0.4367, 0.9793, 0.2155], ["H", "2i", 0.4529, 0.5151, 0.2438], ["O", "2i", 0.3935, 0.7372, 0.8858], ["N", "2i", 0.0587, 0.9321, 0.9716], ["N", "2i", 0.3716, 0.2835, 0.6481]], "relaxed_in": "r²SCAN+rVV10", "starting_structure": "a measured one from the Crystallography Open Database"}, "values": {"electron_mass_mₑ": 1.4, "electron_masses_by_direction_mₑ": {"at 3° from b": 0.5, "at 5° from a": 12, "at 2° from the normal to the ab plane": "over 50"}, "electron_density_of_states_mass_mₑ": 4.4, "effective_density_of_conduction_states_at_300_K_per_cm3": 2.3e+20, "conduction_bottom_at": "zone-boundary point k = (0.5, 0.5, 0)", "distance_to_the_next_conduction_band_eV": 1.33, "hole_mass_mₑ": 9.0, "hole_masses_by_direction_mₑ": {"at 11° from [1−1−1]": 3.6, "at 25° from the normal to the bc plane": 26, "at 13° from [1−11]": 46}, "hole_density_of_states_mass_mₑ": 13, "effective_density_of_valence_states_at_300_K_per_cm3": 1.2e+21, "valence_top_at": "near k = (−0.17, 0.38, 0.33)", "distance_to_the_next_valence_band_eV": 0.5}, "ground_state": {"method": "r²SCAN+rVV10", "program": "dft", "energy_above_hull_meV_per_atom": 157, "magnetic_order": "none"}, "notes_on_the_results": {"notes": ["Electrons, whose edge lies at the zone-boundary point k = (0.5, 0.5, 0): 0.50 mₑ at 3° from b, 11.9 at 5° from a and 54 at 2° from the normal to the ab plane, with a harmonic mean of 1.42. Their density-of-states mass, with all bands and valleys, is 4.41 mₑ. At the edge's own wavevector, the next band lies 1.45 eV higher. Among the states within 0.1 eV of the edge, that vertical distance falls to about 1.33 eV.", "The remaining notes are on the crystal's structure and ground state.", "Its volume ends 6% smaller than in the measured structure from which it began. The calculation leaves out thermal and zero-point expansion.", "In our tests on crystals of molecules, so narrow a gap in r²SCAN+rVV10 was typically 25 to 40% narrower than HSE06's, which may itself be too narrow."], "on_the_method": {"known_error": "We have no test on crystals of molecules or on bands as narrow as its holes', whose masses depend strongly on the functional, and whose real carriers often hop as small polarons."}}, "run_times": {"this_property": ["r²SCAN+rVV10 single point with band energies, 6 runs (58 atoms, 24 k-points): from 9 s (bands at 2 k-points) to 93 s (bands at 320 k-points) on 16 vCPUs (Intel Xeon), summing to 4.3 min.", "BoltzTraP2, band interpolation and Boltzmann transport (58 atoms, 2 bands, 575 irreducible k-points): 5 s on 4 vCPUs (AMD EPYC).", "Together these used 70 vCPU-minutes."]}}